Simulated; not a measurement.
{"material": "amorphous SiO₂/largely crystalline HfO₂ with an oxide layer of 50% Tb and 50% Tm", "family": "dipole layers between amorphous silica and largely crystalline hafnia", "design": {"dopant": "Tb", "codopant": "Tm", "share": 50}, "added_cations_1e14_per_cm2": {"Tb": 3.63, "Tm": 3.63}, "method": "Learned potentials made this structure. NEP89 quenched the two films, and PET-MAD relaxed them, and then, with every mass set to 25 u, melted the middle of the stack at 5000 K, held it at 3200 K for 4.5 ps, cooled it to 1400 K in 9 ps and then to 100 K, and relaxed it. r²SCAN in our DFT code at 500 eV (PAW, Γ point, dipole correction) then relaxed it for up to 12 steps, towards 0.12 eV/Å. Atoms tagged 0 stayed where the potentials put them, and those tagged 2 moved as one body. The undoped stacks' and crystalline oxides' values were calculated beforehand in our DFT code, with the same PAW files. A threshold shift is the vacuum step of a blank, which is the same stack with a layer of HfO₂, less this stack's. The learned potential is poor for open 4f shells, so it melted Y in place of Tb, and only the DFT relaxation tells the two apart. There Tb is trivalent, with its 4f electrons held in the core, so their levels are left out of the gap. The learned potential is poor for open 4f shells, so it melted Lu in place of Tm, and only the DFT relaxation tells the two apart. There Tm is trivalent, with its 4f electrons held in the core, so their levels are left out of the gap.", "check_against_measurements": "This method missed its check: for six elements, differences between mean shifts were 0.32 V off, where 0.25 was allowed and predicting no change gives 0.44. That supports a large change's direction, and not its size. The other quantities are unchecked. No measured shift was compared for Tb. No measured shift was compared for Tm.", "limits": "There is no silicon channel, gate metal or fixed charge, and the layer was put at the interface by hand. The potentials have no explicit long-range electrostatics. PET-MAD's energies favour large dipoles more than r²SCAN's do, so it probably exaggerates differences between layers. The slab's free faces can set its gap. The melt's height is fixed by an assumed volume for each oxide, which the added thickness mostly repeats.", "note": "This is one small glass. Its step scatters from glass to glass by 0.6 to 1.2 V, depending on the layer, so only the mean of many is a prediction. A state's shares are as our DFT code divides it among the atoms, and another division would give other shares.", "caution": "Some of these results are doubtful; see the notes after them.", "zero_of_the_shifts": "The blank only adds HfO₂ to HfO₂, which should shift nothing, yet its vacuum step lies 0.26 ± 0.05 V from that of the stack with no layer, for an unknown cause. So the zero of these shifts is unsure by about that much, and those from the blank were mostly more negative than the measured ones.", "threshold_shift_of_all_cells_V": {"mean": -0.295, "standard_error": 0.077, "cells": 128, "mean_from_the_stack_with_no_layer": -0.03}, "r2SCAN": {"vacuum_step_hafnia_less_silica_eV": 0.831, "slab_gap_eV": 3.06, "highest_filled_state_shares": {"O": 0.96, "Si": 0.0, "Hf": 0.04, "Tb": 0.0, "Tm": 0.0}, "lowest_empty_state_shares": {"O": 0.63, "Si": 0.17, "Hf": 0.07, "Tb": 0.09, "Tm": 0.04}, "threshold_shift_V": -1.715, "largest_force_left_eV_per_angstrom": 0.111, "dopants": {"Tb": {"effective_coordination_number": 5.34, "oxygen_bond_angstrom": 2.283, "share_of_its_oxygens_on_Si": 0.5, "share_of_its_oxygens_on_Hf": 0.61}, "Tm": {"effective_coordination_number": 5.15, "oxygen_bond_angstrom": 2.22, "share_of_its_oxygens_on_Si": 0.39, "share_of_its_oxygens_on_Hf": 0.56}}, "Si_O_Si_bridges": 42, "oxygens_on_one_Si": 12, "O_O_bonds": 0}, "structure_from_the_learned_potentials": {"cell_angstrom": [10.5, 10.5, 29.0], "elements": "O Si O O O O Si O O O Si O O Si O O Si Si Si O O Si O O O Si Si O Si O O O Si O O Si Si O O Si O Si O Si O O O O Si Si O O Si O O Si O O Si O O O O O O O Si O O O Si O O O Hf O O O O O Hf O O Hf O O Hf O O O Hf O O O Hf O O O Hf O Hf O O O O O O O O O O O Hf O O Hf Hf Hf O O Hf O O Hf Hf Hf Hf Hf Hf Hf O O O Hf Hf Hf O O O O O O Hf O O O Tb O Tm O O O Tm Tm Tb O Tm O O Tb O O O Tb", "tags": "01001000101100110111010010110011010010011000100000010010000101110110111111221222111211221221211221211122211212222211212222212122211111112111121211111111111111111111", "positions_angstrom": [[7.891, 5.193, 6.421], [9.313, 1.948, 10.668], [6.822, 0.282, 8.151], [1.609, 0.13, 8.102], [1.903, 1.424, 10.367], [0.536, 1.276, 5.98], [8.693, 3.921, 7.085], [8.406, 7.182, 8.123], [2.274, 9.27, 11.281], [0.491, 7.145, 8.015], [8.836, 4.766, 10.164], [7.856, 1.795, 9.962], [2.058, 3.404, 5.471], [9.74, 7.282, 9.061], [9.762, 6.073, 10.136], [6.854, 8.98, 10.192], [4.563, 2.6, 8.36], [2.949, 6.695, 18.563], [2.13, 5.453, 11.404], [7.422, 5.219, 10.692], [5.439, 8.671, 7.854], [0.849, 8.358, 11.359], [3.94, 5.146, 5.333], [1.858, 6.798, 5.742], [2.444, 5.618, 9.836], [4.308, 0.776, 6.031], [5.904, 5.052, 11.2], [4.414, 6.336, 17.869], [6.03, 9.64, 9.005], [7.02, 7.79, 5.948], [4.812, 8.794, 12.036], [1.226, 6.798, 11.809], [7.302, 1.797, 8.417], [10.326, 8.477, 10.08], [4.41, 7.724, 5.587], [0.564, 7.515, 6.418], [6.45, 9.214, 11.786], [9.622, 7.086, 5.791], [4.414, 2.258, 5.282], [2.784, 2.61, 11.025], [0.184, 8.938, 12.709], [1.221, 1.483, 8.904], [6.127, 2.892, 8.458], [3.434, 6.524, 6.068], [5.568, 3.603, 11.753], [3.928, 3.719, 7.405], [5.436, 10.142, 5.674], [4.317, 1.161, 7.623], [8.194, 6.815, 6.542], [3.628, 3.622, 5.816], [8.135, 2.38, 7.133], [0.999, 5.147, 14.36], [0.884, 2.815, 6.4], [3.536, 6.479, 7.678], [10.171, 1.555, 9.341], [1.424, 10.497, 6.48], [8.848, 4.271, 8.646], [2.868, 0.084, 5.743], [5.616, 8.594, 6.238], [9.434, 3.568, 11.123], [0.703, 9.109, 6.161], [5.856, 5.978, 12.582], [1.692, 3.86, 11.399], [4.667, 10.188, 9.867], [10.112, 3.799, 6.312], [3.856, 2.826, 9.817], [3.768, 6.311, 9.245], [1.507, 2.741, 7.917], [5.058, 5.582, 9.891], [7.546, 8.194, 12.388], [3.817, 9.094, 10.727], [3.746, 7.799, 9.833], [10.492, 7.824, 16.461], [4.181, 5.473, 15.158], [10.224, 0.551, 22.188], [8.476, 9.935, 21.901], [3.308, 5.867, 19.943], [6.724, 9.613, 23.713], [8.475, 7.211, 21.709], [8.471, 1.962, 21.702], [7.464, 6.667, 13.711], [1.856, 5.754, 17.762], [6.774, 5.91, 20.066], [4.973, 8.465, 23.29], [10.17, 6.218, 20.042], [9.172, 5.747, 13.305], [1.472, 8.467, 23.294], [1.472, 4.688, 21.904], [6.316, 4.579, 17.595], [4.973, 9.936, 21.898], [8.472, 3.212, 23.288], [8.557, 2.261, 17.856], [8.474, 4.686, 21.902], [7.16, 7.405, 17.407], [8.405, 6.973, 19.53], [3.224, 1.92, 23.657], [3.228, 7.171, 23.666], [4.665, 0.736, 17.635], [6.723, 5.8, 22.192], [3.097, 0.768, 20.027], [8.668, 8.525, 16.71], [8.768, 2.888, 15.12], [4.971, 4.688, 21.902], [6.72, 7.172, 23.661], [6.722, 1.92, 23.655], [0.339, 3.345, 19.725], [4.911, 3.152, 19.326], [4.969, 7.212, 21.706], [8.845, 5.502, 18.076], [4.971, 1.962, 21.702], [10.219, 1.919, 23.66], [1.472, 9.937, 21.901], [3.222, 0.551, 22.186], [1.47, 7.214, 21.711], [7.327, 5.291, 15.328], [10.049, 1.625, 16.181], [8.474, 8.464, 23.292], [8.179, 4.018, 16.834], [3.222, 9.613, 23.714], [1.469, 1.964, 21.704], [4.972, 3.212, 23.287], [10.225, 9.611, 23.717], [10.22, 7.169, 23.67], [0.229, 4.879, 18.628], [10.222, 5.802, 22.195], [1.382, 1.73, 19.422], [1.471, 3.215, 23.29], [6.725, 0.549, 22.186], [3.222, 5.803, 22.194], [4.951, 1.269, 19.512], [10.243, 0.623, 19.936], [6.819, 0.108, 12.439], [1.112, 0.691, 17.424], [8.544, 0.469, 18.957], [3.16, 1.435, 16.633], [5.173, 5.026, 19.331], [6.722, 4.361, 23.715], [6.787, 0.527, 19.918], [8.712, 0.003, 16.916], [10.395, 3.874, 16.856], [8.765, 8.844, 18.884], [10.222, 4.36, 23.718], [5.815, 6.217, 16.366], [3.221, 4.361, 23.717], [2.244, 7.849, 14.775], [3.729, 2.817, 15.376], [2.124, 4.323, 15.993], [10.231, 0.178, 14.78], [10.046, 3.82, 13.602], [3.195, 2.127, 12.508], [8.605, 8.152, 14.708], [2.369, 2.836, 17.88], [0.254, 7.132, 14.28], [3.993, 7.151, 13.797], [8.771, 10.025, 13.267], [9.739, 1.231, 12.048], [1.744, 9.003, 16.584], [5.845, 7.537, 14.818], [2.692, 0.015, 15.276], [1.572, 0.678, 13.594], [0.989, 2.426, 14.82], [2.608, 8.214, 18.316], [3.329, 5.508, 12.472], [4.446, 3.801, 13.548]]}, "structure_after_r2SCAN": {"cell_angstrom": [10.5, 10.5, 29.0], "elements": "O Si O O O O Si O O O Si O O Si O O Si Si Si O O Si O O O Si Si O Si O O O Si O O Si Si O O Si O Si O Si O O O O Si Si O O Si O O Si O O Si O O O O O O O Si O O O Si O O O Hf O O O O O Hf O O Hf O O Hf O O O Hf O O O Hf O O O Hf O Hf O O O O O O O O O O O Hf O O Hf Hf Hf O O Hf O O Hf Hf Hf Hf Hf Hf Hf O O O Hf Hf Hf O O O O O O Hf O O O Tb O Tm O O O Tm Tm Tb O Tm O O Tb O O O Tb", "tags": "01001000101100110111010010110011010010011000100000010010000101110110111111221222111211221221211221211122211212222211212222212122211111112111121211111111111111111111", "positions_angstrom": [[7.891, 5.193, 6.421], [9.309, 1.917, 10.646], [6.822, 0.282, 8.151], [1.609, 0.13, 8.102], [1.905, 1.392, 10.362], [0.536, 1.276, 5.98], [8.693, 3.921, 7.085], [8.406, 7.182, 8.123], [2.314, 9.266, 11.266], [0.491, 7.145, 8.015], [8.892, 4.774, 10.158], [7.853, 1.77, 9.951], [2.058, 3.404, 5.471], [9.74, 7.282, 9.061], [9.86, 6.047, 10.099], [6.884, 8.974, 10.159], [4.563, 2.6, 8.36], [3.113, 6.497, 18.377], [2.182, 5.364, 11.383], [7.502, 5.339, 10.629], [5.439, 8.671, 7.854], [0.908, 8.314, 11.312], [3.94, 5.146, 5.333], [1.858, 6.798, 5.742], [2.497, 5.494, 9.803], [4.308, 0.776, 6.031], [5.986, 5.033, 11.088], [4.591, 6.153, 17.716], [6.03, 9.64, 9.005], [7.02, 7.79, 5.948], [4.875, 8.724, 11.993], [1.341, 6.764, 11.737], [7.302, 1.797, 8.417], [10.351, 8.472, 10.059], [4.41, 7.724, 5.587], [0.564, 7.515, 6.418], [6.516, 9.152, 11.769], [9.622, 7.086, 5.791], [4.414, 2.258, 5.282], [2.792, 2.579, 11.012], [0.223, 8.855, 12.649], [1.221, 1.483, 8.904], [6.127, 2.892, 8.458], [3.434, 6.524, 6.068], [5.752, 3.538, 11.548], [3.928, 3.719, 7.405], [5.436, 10.142, 5.674], [4.317, 1.161, 7.623], [8.194, 6.815, 6.542], [3.628, 3.622, 5.816], [8.135, 2.38, 7.133], [1.124, 5.014, 14.16], [0.884, 2.815, 6.4], [3.536, 6.479, 7.678], [10.167, 1.547, 9.311], [1.424, 10.497, 6.48], [8.848, 4.271, 8.646], [2.868, 0.084, 5.743], [5.616, 8.594, 6.238], [9.438, 3.536, 11.082], [0.703, 9.109, 6.161], [5.904, 5.903, 12.496], [1.662, 3.793, 11.382], [4.66, 10.151, 9.846], [10.112, 3.799, 6.312], [3.837, 2.817, 9.791], [3.785, 6.258, 9.232], [1.507, 2.741, 7.917], [5.129, 5.569, 9.79], [7.618, 8.119, 12.313], [3.853, 9.042, 10.719], [3.718, 7.732, 9.857], [10.628, 7.642, 16.325], [4.305, 5.316, 15.024], [10.434, 0.34, 21.953], [8.686, 9.724, 21.666], [3.457, 5.651, 19.745], [6.934, 9.402, 23.477], [8.685, 7.0, 21.474], [8.682, 1.751, 21.466], [7.585, 6.54, 13.598], [2.029, 5.569, 17.554], [6.989, 5.672, 19.84], [5.183, 8.254, 23.055], [10.369, 6.0, 19.803], [9.275, 5.608, 13.17], [1.683, 8.256, 23.058], [1.682, 4.478, 21.668], [6.482, 4.376, 17.425], [5.183, 9.725, 21.663], [8.683, 3.002, 23.052], [8.748, 2.083, 17.698], [8.684, 4.475, 21.666], [7.333, 7.196, 17.257], [8.597, 6.756, 19.33], [3.435, 1.709, 23.422], [3.438, 6.96, 23.431], [4.94, 0.606, 17.41], [6.934, 5.589, 21.957], [3.302, 0.565, 19.785], [8.817, 8.358, 16.595], [8.879, 2.636, 14.948], [5.181, 4.477, 21.667], [6.93, 6.961, 23.425], [6.932, 1.71, 23.42], [0.466, 3.138, 19.514], [5.026, 2.963, 19.093], [5.18, 7.002, 21.471], [9.024, 5.291, 17.849], [5.181, 1.751, 21.466], [10.43, 1.708, 23.425], [1.683, 9.726, 21.665], [3.433, 0.34, 21.951], [1.68, 7.004, 21.476], [7.4, 5.058, 15.106], [10.238, 1.476, 16.061], [8.685, 8.254, 23.057], [8.309, 3.804, 16.659], [3.432, 9.402, 23.478], [1.68, 1.753, 21.468], [5.182, 3.002, 23.052], [10.435, 9.4, 23.481], [10.431, 6.958, 23.434], [0.401, 4.659, 18.404], [10.433, 5.592, 21.96], [1.575, 1.556, 19.254], [1.682, 3.004, 23.054], [6.935, 0.338, 21.95], [3.432, 5.592, 21.959], [5.151, 1.082, 19.316], [10.47, 0.409, 19.718], [6.863, 0.036, 12.443], [1.307, 0.52, 17.242], [8.738, 0.286, 18.803], [3.387, 1.274, 16.484], [5.334, 4.824, 19.186], [6.932, 4.15, 23.48], [6.981, 0.334, 19.715], [8.866, -0.163, 16.742], [10.545, 3.678, 16.61], [8.934, 8.662, 18.712], [10.433, 4.149, 23.482], [5.978, 6.031, 16.241], [3.431, 4.15, 23.482], [2.337, 7.749, 14.608], [3.924, 2.638, 15.212], [2.293, 4.146, 15.773], [10.468, -0.014, 14.702], [10.176, 3.637, 13.461], [3.314, 2.095, 12.439], [8.728, 7.994, 14.586], [2.512, 2.676, 17.674], [0.357, 6.993, 14.164], [4.115, 7.011, 13.711], [8.848, 9.966, 13.288], [9.745, 1.204, 12.014], [1.859, 8.884, 16.449], [5.973, 7.39, 14.726], [2.916, -0.143, 15.136], [1.761, 0.486, 13.481], [1.13, 2.278, 14.628], [2.786, 8.022, 18.122], [3.436, 5.359, 12.371], [4.732, 3.672, 13.457]]}, "notes_on_the_results": {"known_limit": "Where our DFT code holds a lanthanide's 4f shell in the core, it uses pslibrary's PAW files with an added f projector. That projector was set by agreement with VASP, so a repeat in VASP isn't wholly independent. "}, "run_times": ["melt and quench of 2 cells with the learned potential PET-MAD, 64 runs (164 atoms): 1,967 to 5,433 s each on 4 vCPUs (AMD EPYC, Intel Xeon).", "r²SCAN relaxation in our DFT code, 128 runs (164 atoms): 155 to 978 s each on 16 vCPUs (AMD EPYC, Intel Xeon).", "HSE06 single point in our DFT code, 4 runs (164 atoms): 608 to 1,750 s each on 16 vCPUs (AMD EPYC, Intel Xeon)."]}